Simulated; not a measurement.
{"formula": "UTeS", "space_group": "Pnma", "property": "surface energy and work function", "of": {"face": "(1 0 1)", "termination": "Te, with U at 0.20 Å beneath it as cut"}, "method": {"name": "r²SCAN on a slab", "program": "dft", "known_error": "In our r²SCAN tests on four faces of Fe and Ni, work functions were 0.25 to 1.0 eV too low, and Fe's mean surface energy matched measurement; other magnets' are untested."}, "notes": ["The slab was started in the crystal's magnetic order, and no other was tried at the face.", "Its f electrons can settle in other orbitals than the crystal's, which isn't checked directly. In our tests that moved a metal's surface energy by about 0.1 J/m², and made an oxide's far too high.", "The surface stress is rough: in our test on one face of a metal, it went from 0.8 to 1.9 N/m with the mesh and the thickness.", "The moments are sizes, for each element's outermost atoms, however deep those lie. Each is within a sphere whose radius is about 0.4 of its atom's shortest bond, so a change in that bond at the face changes the value by that alone.", "The cut breaks 11.7 U–Te (3.27 to 3.30 Å) and 3.9 U–S (3.00 Å) bonds per nm², for the two new faces together.", "The slab is bare and stoichiometric. A learned potential (PET-OMat) chose its cut and starting positions, from which r²SCAN relaxed it. A reconstruction may have been missed, and no other thickness was tried.", "The values leave out spin–orbit coupling.", "The remaining notes are on the crystal's structure and ground state.", "A partly filled 5f shell has several states in r²SCAN, and a calculation can end in one that is up to 0.1 eV per atom above the lowest, with another gap and another ranking of the magnetic orders. In our tests, r²SCAN's volumes for metals with moments on uranium ran from 4% too small to 7% too large.", "DFT can miss strong correlation in the 5f bands of uranium, so the real states at the Fermi level may be quite different.", "r²SCAN can give a metal moments that are too large, or that the real one lacks, and can choose the wrong order."], "caution": "Some of these results are doubtful; see the notes after them.", "values": {"surface_energy_J_per_m2": 0.48, "work_function_eV": 4.9, "tensile_surface_stress_averaged_over_directions_N_per_m": 0.6, "outer_atoms_move_out_from_slab_middle_A": {"Te": 0.24}, "moment_within_spheres_of_topmost_atoms_μB": {"U": 1.89}, "their_moment_within_spheres_in_the_crystal_μB": {"U": 1.99}}, "structure": {"cell": {"a": 7.762, "b": 4.313, "c": 8.959}, "sites": [["U", "4c", 0.209, 0.25, 0.1217], ["Te", "4c", 0.4727, 0.25, 0.8377], ["S", "4c", 0.3533, 0.25, 0.4323]], "relaxed_in": "r²SCAN", "starting_structure": "a calculated one from the Materials Project", "slab": {"atoms": 24, "thickness_A": 11.7, "surface_cell": {"a": 4.31, "b": 11.85, "gamma": 90.0}}}, "ground_state": {"method": "r²SCAN", "program": "dft", "energy_above_hull_meV_per_atom": 0, "magnetic_order": "antiferromagnetic"}, "notes_on_the_results": {"notes": ["Those differ slightly, which adds to the error of any difference between the runs, and can by itself fail a check.", "The final run leaves forces of up to 0.27 eV/Å, so the slab isn't fully relaxed.", "The remaining notes are on the crystal's structure and ground state.", "The ground state's moments on uranium are the spins alone, without the orbital moments that spin–orbit coupling brings. The real moments on uranium, and their order, may be quite different, and in many such metals they vanish.", "The ground state's bands, in r²SCAN, touch or overlap only slightly, and that functional can close a real gap.", "Spin–orbit coupling takes the ground state's density of states at the Fermi level from 0.14 to 0.29 per eV per atom."]}, "run_times": {"this_property": ["The learned potential PET-OMat, first guess at the structure, which DFT may not use (12 atoms): 8 s on 4 vCPUs (Intel Xeon).", "The learned potential PET-OMat, screening and relaxations of candidate slabs, 3 runs (at most 96 atoms): from 32 s (1 face) to 2.5 min (14 faces) on 16 vCPUs, summing to 3.8 min.", "r²SCAN relaxation in a fixed cell, 3 runs (24 atoms, spin-polarised, cell with vacuum): from 3.9 min (45 k-points, 5 steps) to 4.8 min (36 k-points, 6 steps) on 16 vCPUs (AMD EPYC), summing to 13 min.", "r²SCAN single point, 7 runs (spin-polarised): from 77 s (12 atoms, 728 k-points) to 3.0 min (24 atoms, 65 k-points, cell with vacuum) on 16 vCPUs, summing to 16 min.", "r²SCAN relaxation in a fixed cell (24 atoms, 45 k-points, spin-polarised, cell with vacuum, 7 steps): 28 min on 16 vCPUs (AMD EPYC).", "Together these used 16 vCPU-hours.", "These runs were for 4 cuts of its faces together."]}}